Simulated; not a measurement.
{"material": "Pm-3m ZrRu(100) on Pnnm PtGe₂(101)", "family": "joints between two conductors", "design": {"substrate": "PtGe2", "film": "ZrRu", "fit": 1}, "method": "One abrupt interface between two stoichiometric slabs in vacuum, at 0 K, with the film strained to the substrate. Indices are on the axes of each space group's standard setting. Each crystal was relaxed beforehand in r²SCAN+rVV10 in VASP. The learned potential PET-MAD ranked its faces and endings, and with D3 chose the arrangement, and but for magnetic metals and some other magnets set the film's thinning and inner displacements and each slab's far face, which DFT holds as they are. r²SCAN+rVV10 in our DFT code (PAW, 480 eV, dipole correction) relaxed up to 6 Å on each side of the interface, and the same atoms of each slab alone, for up to three pairs of endings. The values are those of the pair with the highest work of separation less the cost of its two cuts, which is the potential's less what the bare slabs gain in DFT. That pair's bare substrate is then looked up in a table, made once beforehand, of the slabs that this library's calculations relaxed for the same cut of that face. The lowest in the same cell and on the same k-mesh is taken, unless one on another mesh, or in a smaller cell that tiles this one, is clearly lower. Any with more paired anions is passed over. The table's slab is run as it stands, in this cell and on this k-mesh, and here it's 0.11 J/m² lower than the search's own. So the work of separation, the substrate's bare levels and the contact potential are that slab's. The bare film is the search's own, and may not be its lowest.", "check_against_measurements": {"summary": "The works were compared with published values for 30 pairs. The 6 pairs of solid elements, whose values rest on estimated surface energies, were 0.27 J/m² off (root mean square), but the 24 of a metal on a carbide, nitride or boride, mostly measured as liquid drops and then raised by 28% (the median by which the solid metals' calculated surface energies exceed their liquids' measured surface tensions), were 1.3 J/m² too high on average, and their differences hardly beat predicting none (1.15 against 1.26 J/m²). The work functions of 41 faces, nearly all of elements, were 0.31 eV off, and 0.11 eV too low on average. Works between other compounds, and the distance, are unchecked. About a fifth of the library was added after this comparison: most of its magnets, ordered alloys and semimetals, every crystal of over 24 atoms, and those with Pr, Nd or a noble gas.", "properties": {"work of separation": {"bar": "missed, with an error in a change of 1.18 J/m², against a bar of 0.45 and 1.44 for predicting no change", "least_change_taken_as_resolved": "1.45 J/m²"}, "contact potential": {"bar": "missed, with an error in a change of 0.41 eV, against a bar of 0.30 and 0.82 for predicting no change", "least_change_taken_as_resolved": "0.45 eV"}}}, "warnings": ["Nothing tests how far the two crystals would react in time, or whether this interface could be grown. Other faces, endings or oxygen contents can give very different values."], "caution": "Some of these results are doubtful; see the notes after them.", "substrate": {"formula": "PtGe2", "space_group": "Pnnm", "lattice_lengths_A": [5.759, 6.216, 2.939], "face": "(101)", "cells_in_the_ending": 1, "outer_planes_before_relaxing": "Ge₂, Pt₂ at 0.4 Å, Ge₂ at 0.9 Å, Ge₂ at 2.6 Å", "on_the_relaxed_bare_face": "each element's outermost atom lies at a depth of 0.0 Å for Pt and 0.0 Å for Ge", "bare_work_function_eV": 4.55}, "film": {"formula": "ZrRu", "space_group": "Pm-3m", "lattice_lengths_A": [3.254, 3.254, 3.254], "face": "(100)", "cells_in_the_ending": 1, "outer_planes_before_relaxing": "Zr, Ru at 1.6 Å", "on_the_relaxed_bare_face": "each element's outermost atom lies at a depth of 0.0 Å for Zr and 1.6 Å for Ru", "note": "The lattice lengths are the unstrained crystal's, and the bare levels the strained film's.", "bare_work_function_eV": 4.39}, "fit": "4 cells of ZrRu(100) on 1 of PtGe₂(101), with [001] along [010], in 40.2 Å² and 62 atoms; the film is strained by −0.7% and −4.5% in the plane and +1.4% along its normal", "values": {"work_of_separation_J_per_m2": 3.83, "shortest_distance_across_A": 2.72, "contact_potential_eV": -0.16}, "standard_errors": {"work_of_separation_J_per_m2": 0.09, "shortest_distance_across_A": 0.13, "contact_potential_eV": 0.19}, "definitions": {"work_of_separation_J_per_m2": "The energy to part the interface into two relaxed slabs, with the film still strained.", "shortest_distance_across_A": "The shortest distance between an atom of the substrate and one of the film.", "contact_potential_eV": "The film's work function less the substrate's, on the bare faces that join.", "standard_errors": "Rough allowances for tied endings or joined cells, a field in a slab, charge in r²SCAN's bands or a semimetal's gap on the k-mesh. They aren't statistical, and leave out the method's own error."}, "search": ["the learned potential PET-MAD, with D3's dispersion, relaxed 32 placings of 2 pairs of endings, and has a work of separation of 4.03 J/m² for this one, against its own bare slabs", "PtGe₂ ends, before relaxing and in one cell of its face, in Ge₂, Pt₂ at 0.4 Å, Ge₂ at 0.9 Å, Ge₂ at 2.6 Å", "ZrRu ends, before relaxing and in one cell of its face, in Zr, Ru at 1.6 Å"], "other_endings": ["with ZrRu ending in Ru, Zr at 1.6 Å, the search's own cells rank 0.33 J/m² behind in the same DFT, and that pair was taken no further", "another pair of endings ties with the first, in this ranking or in the potential's alone, so its values could have come first"], "bonding": "shortest distance across 2.72 Å (Zr–Ge, the film's atom first); contacts within 1.17 times their covalent radii and 0.7 Å of both atoms' shortest: Zr–Ge 19.9 per nm² at 2.72–3.08 Å, Zr–Pt 19.9 per nm² at 3.04–3.33 Å", "structure": {"cell_A": [[6.216, 0.0, 0.0], [0.0, 6.465, 0.0], [0.0, 0.0, 38.4]], "symbols": "Ge Ge Pt Pt Ge Ge Ge Ge Pt Pt Ge Ge Ge Ge Pt Pt Ge Ge Ge Ge Pt Pt Ge Ge Ge Ge Pt Pt Ge Ge Ru Zr Ru Zr Ru Zr Ru Zr Ru Zr Ru Zr Ru Zr Ru Zr Ru Zr Ru Zr Ru Zr Ru Zr Ru Zr Ru Zr Ru Zr Ru Zr", "substrate_atoms": 30, "positions_from_the_learned_potential_A": [[2.3, 4.62, 7.01], [0.83, 1.39, 7.02], [0.06, 5.57, 7.37], [3.07, 2.34, 7.37], [3.97, 0.02, 7.49], [5.38, 3.25, 7.49], [2.3, 3.18, 9.55], [0.81, 6.41, 9.55], [6.2, 4.03, 9.89], [3.12, 0.8, 9.89], [3.92, 4.93, 10.28], [5.4, 1.7, 10.28], [2.32, 1.82, 12.07], [0.79, 5.05, 12.07], [0.0, 2.67, 12.51], [3.11, 5.9, 12.51], [3.9, 3.53, 12.95], [5.43, 0.29, 12.95], [2.29, 0.41, 14.68], [0.81, 3.64, 14.68], [0.02, 1.27, 15.15], [3.08, 4.5, 15.16], [3.9, 2.12, 15.52], [5.42, 5.35, 15.53], [2.29, 5.42, 17.42], [0.81, 2.19, 17.42], [0.0, 6.34, 17.88], [3.1, 3.11, 17.88], [3.87, 0.72, 17.89], [5.45, 3.95, 17.89], [6.2, 6.46, 31.39], [4.64, 1.61, 30.07], [6.2, 6.46, 28.31], [4.65, 1.62, 26.73], [6.2, 6.46, 25.07], [4.66, 1.64, 23.42], [6.2, 6.46, 21.74], [4.95, 1.98, 20.05], [3.09, 6.46, 31.39], [1.54, 1.61, 30.07], [3.09, 6.46, 28.31], [1.54, 1.62, 26.73], [3.09, 6.46, 25.09], [1.56, 1.58, 23.42], [3.07, 6.46, 21.86], [1.82, 1.27, 20.01], [6.2, 3.22, 31.39], [4.64, 4.84, 30.07], [6.2, 3.23, 28.31], [4.65, 4.85, 26.73], [6.2, 3.23, 25.08], [4.63, 4.88, 23.42], [0.01, 3.23, 21.86], [4.35, 5.21, 20.04], [3.09, 3.22, 31.39], [1.54, 4.84, 30.07], [3.09, 3.23, 28.31], [1.54, 4.85, 26.73], [3.09, 3.23, 25.07], [1.52, 4.81, 23.42], [3.1, 3.23, 21.74], [1.27, 4.51, 20.01]], "relaxed_positions_A": [[2.3, 4.62, 7.01], [0.83, 1.39, 7.02], [0.06, 5.57, 7.37], [3.07, 2.34, 7.37], [3.97, 0.02, 7.49], [5.38, 3.25, 7.49], [2.3, 3.18, 9.55], [0.81, 6.41, 9.55], [6.2, 4.03, 9.89], [3.12, 0.8, 9.89], [3.92, 4.93, 10.28], [5.4, 1.7, 10.28], [2.32, 1.82, 12.07], [0.79, 5.05, 12.07], [0.0, 2.67, 12.51], [3.11, 5.9, 12.51], [3.9, 3.53, 12.95], [5.43, 0.29, 12.95], [2.31, 0.4, 14.7], [0.8, 3.63, 14.7], [0.02, 1.25, 15.14], [3.09, 4.48, 15.14], [3.9, 2.12, 15.56], [5.42, 5.35, 15.56], [2.28, 5.41, 17.39], [0.82, 2.18, 17.39], [0.01, 6.33, 17.92], [3.09, 3.1, 17.92], [3.86, 0.69, 17.94], [5.45, 3.92, 17.94], [6.21, 6.5, 31.44], [4.65, 1.65, 30.12], [6.21, 6.51, 28.37], [4.66, 1.66, 26.79], [6.21, 6.51, 25.11], [4.68, 1.69, 23.46], [6.2, 6.51, 21.81], [4.87, 1.97, 20.12], [3.1, 6.5, 31.44], [1.55, 1.65, 30.12], [3.1, 6.51, 28.37], [1.55, 1.66, 26.79], [3.11, 6.51, 25.12], [1.58, 1.62, 23.47], [3.06, 6.5, 21.87], [1.75, 1.41, 20.06], [6.21, 3.27, 31.44], [4.65, 4.88, 30.12], [6.21, 3.27, 28.37], [4.66, 4.89, 26.79], [6.2, 3.28, 25.12], [4.63, 4.93, 23.46], [0.04, 3.27, 21.87], [4.44, 5.2, 20.12], [3.1, 3.27, 31.44], [1.55, 4.88, 30.12], [3.1, 3.27, 28.37], [1.55, 4.89, 26.79], [3.1, 3.28, 25.11], [1.52, 4.85, 23.47], [3.11, 3.28, 21.81], [1.35, 4.64, 20.06]], "largest_force_eV_per_A": 0.024}, "notes_on_the_results": {"warnings": ["Alone, the slab of PtGe₂ has rearranged, moving an atom of Ge by 1.6 Å. Its bare levels are that slab's, and the work is measured against it.", "The method joins the film to the table's slab again only where under 0.5 J/m² of work is left, so this joined cell is the search's own, and may not be the lowest. A lower one would have a higher work, and could have another line-up and dipole.", "The comparison with measurements had each search's own bare slabs and joined cell, so it doesn't test a work that is found this way."]}, "run_times": ["structure search with the learned potential PET-MAD and D3 (62 atoms): 114 s on 16 vCPUs (AMD EPYC).", "r²SCAN+rVV10 relaxation of a slab in our DFT code, 5 runs (30 to 62 atoms): 36 to 255 s each on 16 vCPUs (AMD EPYC, Intel Xeon).", "r²SCAN+rVV10 single point of a slab in our DFT code, 5 runs (30 to 62 atoms): 19 to 146 s each on 16 vCPUs (AMD EPYC, Intel Xeon).", "r²SCAN+rVV10 single point of the table's slab in our DFT code (30 atoms): 66 s on 16 vCPUs (Intel Xeon)."]}